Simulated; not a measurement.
{"material": "amorphous Ta₆₉Hf₃₁ oxide", "family": "optical oxide films and glasses", "design": {"base": "Ta", "second": "Hf", "second_percent": 31, "third": null, "third_percent": 0, "fourth": null, "fourth_percent": 0}, "nominal_atomic_percent": {"Hf": 9.27, "O": 70.1, "Ta": 20.63}, "method": "One cell of this glass, which learned potentials quenched from the melt and DFT then relaxed. One cell's values scatter about the glass's. Springs kept the hot anions from pairing. So fast a quench leaves more disorder than a real glass has, and the composition may really crystallise or unmix. VASP then calculated the cells in r²SCAN+rVV10 at one k-point, without spin. A cell counts as relaxed if no force is over 0.15 eV/Å. A learned potential proposes how the ions follow a strain or a field, and directions in which it slides are pinned. That can leave one cell's modulus a fifth too high. The moduli are Voigt's averages, an upper bound. Neighbours are counted within 1.32 times the cation's usual distance to its three nearest anions, and their means are over the cations. The mean bond length averages each kind of bond's median. The formation energy is from the elements' crystals and molecules, whose runs had their own cutoff and k-meshes, with no correction. The electrons' responses are plain r²SCAN's. The spectrum is of independent electrons on a finer mesh, with the empty bands raised by HSE06's shift. Tauc's line is fitted where α is 30,000 to 200,000 per cm, and no gap is given where it ends well below the cells' lowest transitions. The index is at 633 nm, from ε∞ in a finite field, with that spectrum's dispersion.", "check_against_measurements": {"summary": "Against measurements on dense films and bulk glasses of oxides and oxynitrides, this method's mean error, and its root-mean-square error in a change, were: density 1% low and 5% (45 cases); Young's modulus 18% low and 21% (29 cases); index 1% high and 3% (34 cases); dielectric constant κ 3% low and 37% (76 cases); Tauc gap 13% low and 23% (31 cases, and 1 with no value). Over amorphous materials of all sorts, they were 1% high and 2% for 50 bond lengths, and 1% high and 13% for 53 coordination numbers. No formation energy or thermal conductivity was compared.", "properties": {"density": {"bar": "met", "least_change_taken_as_resolved": "12%"}, "Young's modulus": {"bar": "missed, with an error in a change of 21% (23% among films), against a bar of 11% and 64% for predicting no change", "least_change_taken_as_resolved": "26%"}, "refractive index": {"bar": "missed, with an error in a change of 4.1% among films, against a bar of 3.5% and 19% for predicting no change", "least_change_taken_as_resolved": "7%"}, "dielectric constant κ": {"bar": "missed, with an error in a change of 37% (45% among films), against a bar of 15% and 90% for predicting no change", "least_change_taken_as_resolved": "57%"}, "Tauc gap": {"bar": "missed, with an error in a change of 23%, against a bar of 9% and 39% for predicting no change", "least_change_taken_as_resolved": "26%"}, "mean bond length": {"bar": "missed, with an error in a change of 2.7% among films, against a bar of 2% and 22% for predicting no change", "least_change_taken_as_resolved": "4%"}, "mean coordination number": {"bar": "missed, with an error in a change of 13% (15% among films), against a bar of 10% and 69% for predicting no change", "least_change_taken_as_resolved": "17%"}}}, "atoms_in_the_cell": {"Hf": 9, "O": 68, "Ta": 20}, "density_g_per_cm3": 7.651, "youngs_modulus_gpa": 75.504, "mean_coordination": 5.828, "mean_bond_length_angstrom": 2.012, "formation_energy_ev_per_atom": -3.187, "static_dielectric_constant": 15.408, "refractive_index": 2.028, "tauc_gap_ev": 4.896, "bulk_modulus_gpa": 61.927, "shear_modulus_gpa": 29.112, "electronic_dielectric_constant": 3.964, "hse06_gap_between_levels_at_gamma_ev": 4.878, "failures": [], "structure_from_the_learned_potential": {"cubic_cell_side_angstrom": 11.159, "positions_angstrom": {"Hf": [[0.665, 1.699, 9.704], [3.59, 7.346, 8.878], [6.498, 1.008, 5.776], [8.823, 4.38, 9.623], [5.898, 9.092, 4.521], [3.416, 3.972, 9.236], [0.276, 0.126, 4.405], [8.308, 4.118, 5.811], [3.698, 0.595, 3.449]], "O": [[4.297, 0.657, 1.531], [1.557, 0.079, 10.647], [10.552, 0.134, 8.788], [10.291, 0.988, 11.136], [7.624, 4.673, 0.829], [0.965, 9.697, 5.475], [5.811, 11.114, 3.429], [0.996, 6.603, 0.704], [10.633, 9.282, 10.419], [1.181, 1.738, 5.063], [2.966, 9.028, 0.925], [10.368, 7.684, 3.985], [7.934, 9.153, 9.655], [0.643, 4.682, 7.55], [0.85, 6.935, 6.212], [8.205, 0.582, 8.82], [4.781, 4.23, 10.729], [0.344, 9.153, 1.579], [8.296, 10.86, 0.587], [5.408, 7.558, 5.648], [9.419, 7.782, 6.824], [4.166, 5.49, 7.946], [9.13, 4.986, 7.686], [7.885, 2.075, 6.872], [7.957, 6.252, 9.684], [6.391, 6.975, 0.499], [0.654, 1.811, 7.662], [2.073, 8.515, 9.582], [5.574, 0.618, 7.618], [7.382, 1.587, 1.922], [5.996, 9.556, 0.968], [4.569, 4.929, 5.281], [10.009, 2.771, 9.083], [1.887, 11.132, 3.232], [1.582, 7.139, 3.32], [5.004, 2.775, 8.492], [2.818, 1.868, 9.166], [10.224, 4.744, 11.068], [9.972, 0.352, 3.034], [10.968, 5.326, 2.87], [4.518, 1.622, 5.517], [9.413, 6.789, 1.573], [6.729, 2.845, 4.691], [6.898, 10.325, 5.756], [1.573, 4.449, 4.914], [10.012, 5.593, 5.424], [10.13, 3.011, 6.146], [6.657, 4.425, 7.018], [5.573, 4.417, 2.627], [3.17, 8.099, 7.096], [1.45, 3.644, 10.244], [4.171, 6.278, 1.234], [7.328, 3.145, 9.766], [2.844, 11.033, 7.349], [2.857, 3.182, 7.017], [4.866, 8.329, 2.964], [7.484, 6.073, 5.535], [3.652, 2.598, 3.349], [5.944, 7.241, 8.191], [10.029, 0.319, 6.007], [3.906, 10.066, 4.912], [8.447, 4.584, 3.649], [9.79, 2.987, 1.81], [10.97, 6.599, 9.21], [4.829, 8.176, 10.193], [7.736, 8.428, 4.08], [5.985, 0.842, 10.634], [2.564, 5.827, 9.774]], "Ta": [[11.096, 7.446, 2.143], [1.385, 9.473, 11.031], [9.285, 10.504, 10.118], [2.648, 9.598, 6.188], [0.979, 3.188, 6.28], [3.777, 1.561, 7.505], [6.568, 1.605, 9.102], [6.824, 7.663, 9.836], [0.729, 5.486, 10.435], [6.088, 0.197, 1.403], [8.827, 7.358, 5.113], [9.212, 4.824, 2.022], [9.727, 1.403, 7.464], [0.695, 6.032, 4.513], [5.619, 5.936, 6.649], [4.596, 8.142, 1.166], [5.709, 5.149, 0.894], [9.229, 1.215, 1.593], [10.643, 6.219, 7.369], [5.018, 3.53, 4.18]]}}, "structure_relaxed_by_dft": {"cubic_cell_side_angstrom": 11.107, "positions_angstrom": {"Hf": [[0.687, 1.686, 9.682], [3.585, 7.312, 8.82], [6.493, 0.974, 5.71], [8.781, 4.386, 9.645], [5.905, 9.069, 4.48], [3.377, 3.941, 9.166], [0.26, 0.112, 4.406], [8.247, 4.094, 5.802], [3.675, 0.578, 3.402]], "O": [[4.272, 0.572, 1.491], [1.565, 0.055, 10.608], [10.545, 0.136, 8.781], [10.243, 0.979, 11.106], [7.651, 4.647, 0.755], [0.941, 9.624, 5.447], [5.825, 11.105, 3.433], [0.992, 6.713, 0.642], [10.577, 9.185, 10.362], [1.17, 1.725, 5.056], [2.932, 8.928, 0.901], [10.346, 7.662, 3.979], [7.893, 9.127, 9.599], [0.63, 4.679, 7.546], [0.855, 6.921, 6.214], [8.194, 0.549, 8.785], [4.767, 4.215, 10.64], [0.319, 9.197, 1.595], [8.272, 10.771, 0.638], [5.42, 7.53, 5.587], [9.354, 7.761, 6.762], [4.087, 5.446, 7.87], [9.057, 4.964, 7.665], [7.803, 2.058, 6.91], [7.902, 6.242, 9.624], [6.359, 6.921, 0.516], [0.632, 1.831, 7.648], [2.06, 8.486, 9.457], [5.542, 0.578, 7.543], [7.332, 1.606, 1.864], [6.016, 9.457, 0.971], [4.536, 4.926, 5.195], [9.941, 2.766, 9.078], [1.864, 11.055, 3.225], [1.609, 7.174, 3.303], [4.969, 2.736, 8.448], [2.807, 1.841, 9.132], [10.216, 4.729, 11.08], [9.868, 0.334, 3.088], [10.957, 5.342, 2.824], [4.528, 1.667, 5.473], [9.358, 6.811, 1.567], [6.768, 2.824, 4.67], [6.938, 10.241, 5.745], [1.564, 4.456, 4.907], [9.972, 5.582, 5.403], [10.054, 3.007, 6.119], [6.57, 4.374, 6.983], [5.615, 4.298, 2.588], [3.219, 8.019, 7.008], [1.444, 3.635, 10.186], [4.168, 6.194, 1.303], [7.29, 3.138, 9.693], [2.795, 10.957, 7.33], [2.833, 3.155, 6.98], [4.758, 8.376, 2.973], [7.431, 6.04, 5.574], [3.632, 2.579, 3.302], [5.85, 7.189, 8.174], [9.972, 0.318, 6.009], [3.916, 10.063, 4.915], [8.397, 4.701, 3.642], [9.748, 2.981, 1.885], [10.859, 6.57, 9.195], [4.787, 8.152, 10.17], [7.686, 8.329, 3.959], [5.986, 0.802, 10.543], [2.574, 5.807, 9.757]], "Ta": [[11.052, 7.473, 2.126], [1.369, 9.393, 10.955], [9.251, 10.452, 10.094], [2.634, 9.526, 6.148], [0.959, 3.191, 6.256], [3.752, 1.516, 7.459], [6.548, 1.605, 9.001], [6.767, 7.655, 9.81], [0.741, 5.488, 10.385], [6.085, 0.171, 1.354], [8.766, 7.297, 5.054], [9.198, 4.844, 2.008], [9.674, 1.398, 7.473], [0.719, 6.058, 4.489], [5.558, 5.906, 6.603], [4.571, 8.066, 1.183], [5.703, 5.079, 0.879], [9.188, 1.211, 1.619], [10.556, 6.209, 7.343], [5.01, 3.471, 4.173]]}}, "run_times": ["melt and quench on the learned potential PET-MAD-S 1.6 (with VASP's single points, to correct its pressure), 6 runs (97 atoms): 4,912 to 7,134 s each on 4 vCPUs (AMD EPYC, Intel Xeon).", "r²SCAN+rVV10 relaxation in VASP, 6 runs (97 atoms): 386 to 2,500 s each on 16 vCPUs (AMD EPYC, Intel Xeon).", "r²SCAN response to a field in VASP, 4 runs (97 atoms): 1,251 to 3,382 s each on 16 vCPUs (AMD EPYC, Intel Xeon).", "r²SCAN+rVV10 force constants in VASP, 4 runs (97 atoms): 611 to 1,064 s each on 16 vCPUs (AMD EPYC, Intel Xeon).", "r²SCAN+rVV10 elastic constants in VASP, 6 runs (97 atoms): 886 to 1,216 s each on 16 vCPUs (AMD EPYC, Intel Xeon).", "HSE06 levels in VASP, 4 runs (97 atoms): 233 to 316 s each on 16 vCPUs (AMD EPYC).", "r²SCAN optical spectrum in VASP, 4 runs (97 atoms): 556 to 943 s each on 16 vCPUs (AMD EPYC, Intel Xeon).", "r²SCAN response to a field in VASP (again, by damped steps, as the Born charges had missed their sum rule), 2 runs (97 atoms): 3,690 to 4,191 s each on 16 vCPUs (AMD EPYC)."]}